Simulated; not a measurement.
{"formula": "Cs2NaScCl6", "space_group": "Fm-3m", "property": "spin–orbit splittings at the band edges", "method": {"name": "r²SCAN with spin–orbit coupling", "program": "dft", "known_error": "In our tests on 11 semiconductors with no atom heavier than tellurium, r²SCAN's split-off energies were typically 5% under the measured ones (in Carrier and Wei, arXiv:cond-mat/0403409), while its gaps are usually too narrow, and its spin splittings have had only one test against measurement (Sakano et al., arXiv:1205.3005)."}, "notes": ["The bands, and so the gap, were made self-consistent with spin–orbit coupling, with no atom moved.", "The crystal has an inversion, which with time reversal keeps every level twofold, so no band's spins are split.", "The remaining notes are on the crystal's structure and ground state.", "The gap of a halide in r²SCAN+rVV10 is typically 25 to 35% too narrow, by our tests."], "values": {"r²SCAN_gap_without_the_coupling_eV": 4.41, "r²SCAN_gap_with_the_coupling_eV": 4.38, "valence_top_at": "Γ", "conduction_bottom_at": "Γ", "valence_spin_splitting_meV": 0, "valence_spin_splitting_coefficient_α_eV_Å": 0, "conduction_spin_splitting_meV": 0, "conduction_spin_splitting_coefficient_α_eV_Å": 0}, "structure": {"cell": {"a": 10.406}, "sites": [["Cs", "8c", 0.25, 0.25, 0.25], ["Na", "4a", 0, 0, 0], ["Sc", "4b", 0.5, 0.5, 0.5], ["Cl", "24e", 0.2613, 0, 0]], "relaxed_in": "r²SCAN+rVV10", "starting_structure": "a calculated one from the Open Quantum Materials Database"}, "ground_state": {"method": "r²SCAN+rVV10", "program": "dft", "energy_above_hull_meV_per_atom": 0, "magnetic_order": "none"}, "notes_on_the_results": {"notes": ["Without the coupling, the valence edge at Γ has three levels within 1.0 meV. With it, the second pair of levels there lies under 1 meV lower than the first, and the third 65 meV lower. The closest fit to one threefold level has a split-off energy of 65 meV. That doesn't count as a value, since without the coupling another level lies only 229 meV beyond them, and may be among those pairs.", "Without the coupling, the conduction edge at X has three levels within 292 meV. With it, the second pair of levels there lies 284 meV higher than the first, and the third 302 meV higher. The closest fit to one threefold level has a split-off energy of 27 meV. That doesn't count as a value, since unrelated levels can fit so small an energy by chance.", "The remaining notes are on the crystal's structure and ground state.", "The crystal's relaxation began in space group C2/m with 10 atoms in the primitive cell, and ended within 0.03 Å of the higher symmetry of space group Fm-3m."]}, "run_times": {"this_property": ["r²SCAN single point, 2 runs (10 atoms): 6 s (3×3×3 k-mesh) and 8 s (5×5×5 k-mesh) on 4 vCPUs (Intel Xeon).", "r²SCAN single point with band energies, 2 runs (10 atoms, 3×3×3 k-mesh): 7 s (bands at 14 k-points) and 16 s (bands at 33 k-points) on 4 vCPUs (Intel Xeon).", "r²SCAN+SOC single point with band energies (10 atoms, 3×3×3 k-mesh, with a search for the band edges over many further k-points): 8 s on 16 vCPUs (Intel Xeon).", "Together these used 4.6 vCPU-minutes."]}}